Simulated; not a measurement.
{"formula": "Sr5Ca3CoFe7O24", "space_group": "Cm", "property": "Bader charges", "method": {"name": "r²SCAN+U (U = 2.3 eV on Co and 2.5 eV on Fe), with Bader's analysis of the density", "program": "our DFT code", "known_error": "In our tests on over 100 crystals, our DFT code's and VASP's mean charges of an element differed by 0.01 e in the median, and by about 0.3 e at most, in perchlorates, where our DFT code's match a calculation with all the electrons."}, "notes": ["Sites are numbered by element in the order of the structure's list, and are given only where an element's atoms differ by 0.05 e or more.", "A Bader charge is not an oxidation state: in a salt it's usually smaller, and in an alloy it also counts how the atoms share the space.", "Our own script averages the atoms' charges, and gives any maximum of the density on a bond between two like atoms of a non-metal or metalloid to those atoms.", "Electrons between the atoms, as in an electride, count as an atom's unless the density has a maximum there.", "The remaining notes are on the crystal's structure and ground state.", "r²SCAN+U can choose the wrong magnetic order, or give one to a crystal that really has none."], "caution": "The crystal's structure or ground state is in some doubt; see the notes after the results.", "values": {"mean_charges_e": {"Sr": 1.62, "Ca": 1.64, "Co": 1.77, "Fe": 1.97, "O": -1.19}, "charges_of_unlike_sites_e": {"O1": -1.19, "O2": -1.16, "O3": -1.17, "O4": -1.22, "O5": -1.2, "O6": -1.2, "O7": -1.21, "O8": -1.2, "O9": -1.17, "O10": -1.2, "O11": -1.2, "O12": -1.18, "O13": -1.17, "O14": -1.21}, "mean_basin_volumes_Å3": {"Sr": 14.8, "Ca": 11.6, "Co": 7.0, "Fe": 6.6, "O": 11.8}}, "structure": {"cell": {"a": 10.838, "b": 10.791, "c": 7.624, "beta": 89.94}, "sites": [["Sr", "2a", 0, 0, 0], ["Sr", "2a", 0.0009, 0, 0.4994], ["Sr", "2a", 0.4988, 0, 1.0011], ["Sr", "4b", 0.2516, 0.2489, 0], ["Ca", "2a", 0.5015, 0, 0.501], ["Ca", "4b", 0.2503, 0.2493, 0.4996], ["Co", "2a", 0.2516, 0, 0.2531], ["Fe", "2a", 0.2523, 0, 0.7473], ["Fe", "2a", 0.7499, 0, 0.2529], ["Fe", "2a", 0.7501, 0, 0.747], ["Fe", "4b", 0.5002, 0.249, 0.253], ["Fe", "4b", 0.5005, 0.2492, 0.7471], ["O", "2a", 0.2326, 0, -0.0063], ["O", "2a", 0.2775, 0, 0.5052], ["O", "2a", 0.7687, 0, 0.499], ["O", "2a", 0.7327, 0, 1.0011], ["O", "4b", 0.1244, 0.3755, 0.2788], ["O", "4b", 0.1252, 0.3753, 0.7214], ["O", "4b", 0.1288, 0.1282, 0.7234], ["O", "4b", 0.1286, 0.1289, 0.2758], ["O", "4b", 0.376, 0.1255, 0.233], ["O", "4b", 0.3756, 0.3749, 0.7651], ["O", "4b", 0.3756, 0.3747, 0.2349], ["O", "4b", 0.3769, 0.1247, 0.7677], ["O", "4b", 0.4742, 0.2472, 0.4999], ["O", "4b", 0.5181, 0.25, 0.0003]], "relaxed_in": "r²SCAN+U (U = 2.3 eV on Co and 2.5 eV on Fe)", "starting_structure": "a calculated one from the Materials Project"}, "ground_state": {"method": "r²SCAN+U", "program": "our DFT code", "energy_above_hull_meV_per_atom": 30, "magnetic_order": "ferromagnetic", "kind_of_order_is_decided_in_this_method": false}, "notes_on_the_results": {"notes": ["The remaining notes are on the crystal's structure and ground state.", "The crystal comes out as a metal with its U, which suits insulators: a U favours moments, and an order of charges or orbitals that would open a gap can be missed."]}, "run_times": {"this_property": ["Our DFT code, r²SCAN+U single point with Bader charges (40 atoms, 256 k-points, spin-polarised): 15 min on 16 vCPUs (Intel Xeon)."]}}